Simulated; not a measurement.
{"formula": "GaAlAsP", "space_group": "R3m", "property": "band gap under pressure", "method": {"name": "r²SCAN, from cells of slightly less and more volume with the shape and atoms relaxed, at 0 K", "program": "dft", "known_error": "In our tests of r²SCAN on nine mostly stiff crystals without moments, the gap's dE/d ln V was on average 1.0 eV from the measured one and its dE/dP 7 meV per GPa, though a soft crystal's error per GPa can be many times that."}, "notes": ["The remaining notes are on the crystal's structure and ground state.", "The gap in r²SCAN is typically 20 to 30% too narrow, by our tests."], "caution": "Some of these results are doubtful; see the notes after them.", "values": {"gap_slope_with_pressure_meV_per_GPa": null, "gap_slope_with_log_volume_eV": null, "least_direct_gap_slope_with_log_volume_eV": -5.44, "hydrostatic_bulk_modulus_GPa": 80.7}, "structure": {"cell": {"a": 3.937, "c": 19.294}, "sites": [["Ga", "3a", 0, 0, 0], ["Al", "3a", 0, 0, 0.4957], ["As", "3a", 0, 0, 0.8729], ["P", "3a", 0, 0, 0.3728]], "relaxed_in": "r²SCAN", "starting_structure": "a calculated one from the Alexandria database"}, "ground_state": {"method": "r²SCAN", "program": "dft", "energy_above_hull_meV_per_atom": 32, "band_gap_eV": 1.69, "magnetic_order": "none"}, "notes_on_the_results": {"notes": ["With 2% less and more volume (steps of 0.02 in ln V), and the shape and atoms relaxed, the pressure changes by +1.68 and −1.54 GPa, which is a bulk modulus of 80.7 GPa. Each 1% of volume changes a by 0.34% and c by 0.33%.", "The r²SCAN gap changes by +27 meV when squeezed and by −110 meV when stretched. Those make no single slope, as the bottom of the conduction bands moves to another k-point when squeezed. The squeezed side alone gives a dE/d ln V of −1.36 eV and the stretched side −5.50, and neither counts as a result.", "The least direct gap changes by +108 meV when squeezed and by −110 meV when stretched, so its dE/d ln V is −5.44 eV and its dE/dP is 67.5 meV per GPa."]}, "run_times": {"this_property": ["r²SCAN relaxation in a fixed cell, 5 runs (4 atoms, 500 k-points): from 9 s (1 step) to 19 s (4 steps) on 4 vCPUs (AMD EPYC), summing to 63 s.", "r²SCAN single point with band energies, 3 runs (4 atoms, 108 k-points): from 5 s (bands at 35 k-points) to 9 s (bands at 46 k-points) on 4 vCPUs (AMD EPYC), summing to 20 s.", "Together these used 5.5 vCPU-minutes."]}}